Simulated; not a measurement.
{"formula": "NaYCd2O4", "space_group": "I4/mmm", "property": "spin–orbit splittings at the band edges", "method": {"name": "r²SCAN with spin–orbit coupling", "program": "dft", "known_error": "In our tests on 11 semiconductors with no atom heavier than tellurium, r²SCAN's split-off energies were typically 5% under the measured ones (in Carrier and Wei, arXiv:cond-mat/0403409), while its gaps are usually too narrow, and its spin splittings have had only one test against measurement (Sakano et al., arXiv:1205.3005)."}, "notes": ["The bands, and so the gap, were made self-consistent with spin–orbit coupling, with no atom moved.", "The crystal has an inversion, which with time reversal keeps every level twofold, so no band's spins are split.", "Coordinates of k are in the reciprocal axes of the conventional cell.", "The remaining notes are on the crystal's structure and ground state.", "The gap of an oxide of Zn, Cd, In or tetravalent Sn in r²SCAN is often half the real one."], "structure": {"cell": {"a": 4.662, "c": 9.61}, "sites": [["Na", "2a", 0, 0, 0], ["Y", "2b", 0, 0, 0.5], ["Cd", "4d", 0, 0.5, 0.25], ["O", "4c", 0, 0.5, 0], ["O", "4e", 0, 0, 0.2639]], "relaxed_in": "r²SCAN", "starting_structure": "a calculated one from the Alexandria database"}, "values": {"r²SCAN_gap_without_the_coupling_eV": 1.16, "r²SCAN_gap_with_the_coupling_eV": 1.16, "valence_top_at": "zone-boundary point k = (0.5, 0.5, 0)", "conduction_bottom_at": "Γ", "valence_spin_splitting_meV": 0, "valence_spin_splitting_coefficient_α_eV_Å": 0, "conduction_spin_splitting_meV": 0, "conduction_spin_splitting_coefficient_α_eV_Å": 0}, "ground_state": {"method": "r²SCAN", "program": "dft", "energy_above_hull_meV_per_atom": 18, "magnetic_order": "none"}, "notes_on_the_results": {"notes": ["Without the coupling, the valence edge at the zone-boundary point k = (0.5, 0.5, 0) has three levels within 177 meV. With it, the second pair of levels there lies 145 meV lower than the first, and the third 178 meV lower. The closest fit to one threefold level has a split-off energy of 8.4 meV. That doesn't count as a value, since unrelated levels can fit so small an energy by chance.", "Without the coupling, the conduction edge isn't a threefold level that lies clear of the other bands, so it gets no split-off energy."]}, "run_times": {"this_property": ["r²SCAN+SOC single point with band energies (8 atoms, 5×5×5 k-mesh, with a search for the band edges over many further k-points): 4 s on 16 vCPUs (Intel Xeon)."]}}